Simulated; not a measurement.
{"formula": "Rh5Zn2GeB2", "space_group": "P4/mbm", "property": "plasma frequency and Fermi velocity", "method": {"name": "r²SCAN", "program": "The DFT code and BoltzTraP2 26.3.1", "known_error": "In our tests on 28 metals, its plasma frequencies missed the measured ones by 13% in the median and were mostly too high, most of all in the magnets Fe and FeSn, at 1.7 and 2.6 times the measured."}, "notes": ["BoltzTraP2 interpolated the bands from 576 irreducible k-points. The sums over the Fermi surface are at 300 K, without spin–orbit coupling. The plasma frequency is Drude's, unscreened. All electrons are taken to have one mean free path λ, which isn't calculated. Correlations that make electrons heavier are left out."], "structure": {"cell": {"a": 9.288, "c": 2.863}, "sites": [["Rh", "2c", 0, 0.5, 0.5], ["Rh", "8j", 0.0779, 0.2101, 0.5], ["Zn", "4g", 0.1736, 0.6736, 0], ["Ge", "2a", 0, 0, 0], ["B", "4g", 0.3737, 0.8737, 0]], "relaxed_in": "r²SCAN", "starting_structure": "a calculated one from the Alexandria database"}, "values": {"plasma_frequency_eV": 2.81, "rms_fermi_velocity_1e5_m_per_s": 4.07, "resistivity_times_mean_free_path_1e-16_ohm_m2": 29.6, "lowest_plasma_frequency_eV": 2.42, "highest_plasma_frequency_eV": 3.47, "resistivity_times_mean_free_path_along_best_axis_1e-16_ohm_m2": 21.8, "resistivity_times_mean_free_path_along_worst_axis_1e-16_ohm_m2": 36.1}, "ground_state": {"method": "r²SCAN", "program": "dft", "energy_above_hull_meV_per_atom": 36, "magnetic_order": "none"}, "notes_on_the_results": {"notes": ["The plasma frequency is 2.42 eV in the ab plane and 3.47 along c, with a root mean square of 2.81. On their own k-mesh, these sums have 0.23 states per eV and atom at the Fermi level.", "The resistivity times λ is 36.1 × 10⁻¹⁶ Ω m² in the ab plane and 21.8 along c, with a harmonic mean of 29.6."]}, "run_times": {"this_property": ["r²SCAN single point with band energies, 7 runs (20 atoms, 180 k-points): from 13 s (bands at 45 k-points) to 50 s (bands at 320 k-points) on 16 vCPUs (Intel Xeon), summing to 4.2 min.", "BoltzTraP2, band interpolation and Boltzmann transport, 4 runs (20 atoms): from 3 s (9 bands, 45 irreducible k-points) to 5 s (10 bands, 576 irreducible k-points) on 4 vCPUs (Intel Xeon), summing to 15 s.", "Together these used 68 vCPU-minutes."]}}